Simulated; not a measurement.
{"formula": "ErHP4O12", "space_group": "P2_1/c", "property": "band gap under pressure", "method": {"name": "r²SCAN, from cells of slightly less and more volume with the shape and atoms relaxed, at 0 K", "program": "our DFT code", "known_error": "In our tests of r²SCAN on nine mostly stiff crystals without moments, the gap's dE/d ln V was on average 1.0 eV from the measured one and its dE/dP 7 meV per GPa, though a soft crystal's error per GPa can be many times that; none of those tests used our PAW files with 4f in the core."}, "notes": ["With 4f held in the core, the band edges are those of the other electrons, and the real crystal may have a 4f level between them.", "The remaining notes are on the crystal's structure and ground state.", "Er is calculated as trivalent, with its 4f electrons held in the core, so their moment and levels are left out. Its PAW file is pslibrary's, regenerated with an added f projector that was set by agreement with VASP.", "The gap in r²SCAN is usually too narrow, but the 4f levels that are left out, above all Pr's and Tb's, can really lie inside a wide gap, and make the real one narrower still."], "values": {"gap_slope_with_pressure_meV_per_GPa": 76.7, "gap_slope_with_log_volume_eV": -2.88, "least_direct_gap_slope_with_log_volume_eV": -3.56, "hydrostatic_bulk_modulus_GPa": 37.6}, "structure": {"cell": {"a": 13.615, "b": 7.111, "c": 9.575, "beta": 101.13}, "sites": [["Er", "4e", 0.2304, 0.0558, 0.0603], ["H", "4e", 0.2896, 0.6375, 0.9432], ["P", "4e", 0.0954, 0.1052, 0.7133], ["P", "4e", 0.1127, 0.7146, 0.794], ["P", "4e", 0.3981, 0.1528, 0.8103], ["P", "4e", 0.4009, 0.6782, 0.1248], ["O", "4e", 0.0141, 0.6786, 0.856], ["O", "4e", 0.0829, 0.6166, 0.1855], ["O", "4e", 0.1163, 0.1405, 0.8696], ["O", "4e", 0.1357, 0.5505, 0.7093], ["O", "4e", 0.1648, 0.1753, 0.6237], ["O", "4e", 0.1914, 0.7254, 0.4183], ["O", "4e", 0.3336, 0.6838, 0.6729], ["O", "4e", 0.336, 0.0806, 0.9093], ["O", "4e", 0.3584, 0.208, 0.1992], ["O", "4e", 0.3545, 0.5745, 0.9863], ["O", "4e", 0.4433, 0.5245, 0.2381], ["O", "4e", 0.4998, 0.2305, 0.9066]], "relaxed_in": "r²SCAN", "starting_structure": "a calculated one from the Materials Project"}, "ground_state": {"method": "r²SCAN", "program": "our DFT code", "energy_above_hull_meV_per_atom": 0, "band_gap_eV": 6.52, "magnetic_order_without_4f_moments": "none"}, "notes_on_the_results": {"notes": ["With 2% less and more volume (steps of 0.02 in ln V), and the shape and atoms relaxed, the pressure changes by +0.78 and −0.72 GPa, which is a bulk modulus of 37.6 GPa. Each 1% of volume changes a by 0.22%, b by 0.38% and c by 0.44%, and the angles too.", "The r²SCAN gap changes by +57 meV when squeezed and by −58 meV when stretched, so dE/d ln V is −2.88 eV and dE/dP is 76.7 meV per GPa.", "The least direct gap changes by +69 meV when squeezed and by −74 meV when stretched, so its dE/d ln V is −3.56 eV and its dE/dP is 94.8 meV per GPa."]}, "run_times": {"this_property": ["Our DFT code, r²SCAN relaxation in a fixed cell, 7 runs (72 atoms, 50 k-points): from 51 s (2 steps) to 2.5 min (9 steps) on 16 vCPUs (Intel Xeon), summing to 14 min.", "Our DFT code, r²SCAN single point with band energies, 3 runs (72 atoms, 12 k-points, bands at 42 k-points): 37 to 49 s each on 16 vCPUs (Intel Xeon), summing to 2.1 min.", "Together these used 4.2 vCPU-hours."]}}